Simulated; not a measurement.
{"formula": "K2CrOF5", "space_group": "Cmcm", "property": "magnetic ordering temperature, exchange couplings and magnons", "method": {"name": "r²SCAN+U (U = 1 eV on Cr) fit to collinear orders' energies, with a classical Monte Carlo", "program": "The DFT code and UppASD 6.0.2", "known_error": "On oxides and fluorides with a U it was mostly too low, and came within a quarter of the measured ordering temperature for 7 of 9 in our first test but only 1 of 11 in a second, where it gave 0.1 to 2 times the measured one, and it was far too high for a ferromagnetic iodide."}, "notes": ["These values belong to the calculated collinear order, which may well not be the real one, and another order would have others.", "The couplings are from the energies of collinear orders, with the relaxed crystal held. 15 runs were made, in cells of up to 36 atoms. The k-meshes have 16 to 32 points.", "The magnons are from linear spin-wave theory without anisotropy.", "The Curie–Weiss temperature is much rougher than an ordering temperature, and can have the wrong sign where couplings compete.", "A coupling's neighbours are the number of such pairs that an atom of its first site has, on average.", "With the same couplings, quantum spins S would have mean-field and Curie–Weiss temperatures (S + 1)/S times as large as these classical ones.", "With a U the couplings and magnons may still be too strong. Classical spins order too low, which can hide that in the temperature.", "The remaining notes are on the crystal's structure and ground state.", "In our tests on five chlorides and bromides, the gap in r²SCAN with a U was up to 1.5 eV too narrow. We have tested no fluoride, whose gap may be several eV too narrow.", "r²SCAN+U can choose the wrong magnetic order, or give one to a crystal that really has none."], "caution": "The crystal's structure or ground state is in some doubt; see the notes after the results.", "values": {"neel_temperature_K": 0.64, "mean_field_temperature_K": 0.84, "curie_weiss_temperature_K": -0.6, "model_keeps_the_order": true, "magnon_bandwidth_meV": 0.5, "fastest_magnon_speed_km_per_s": 0.23, "slowest_magnon_speed_km_per_s": 0.14, "mean_spins_with_what_they_induce_μB": {"Cr": 1.0}, "chief_couplings": [{"pair": "Cr–Cr", "distance_Å": 5.21, "neighbours": 2, "spins": "opposed", "J_meV": -0.02}, {"pair": "Cr–Cr", "distance_Å": 5.75, "neighbours": 4, "spins": "parallel", "J_meV": 0.01}, {"pair": "Cr–Cr", "distance_Å": 5.94, "neighbours": 4, "spins": "opposed", "J_meV": -0.03}, {"pair": "Cr–Cr", "distance_Å": 6.12, "neighbours": 2, "spins": "opposed", "J_meV": -0.01}]}, "structure": {"cell": {"a": 8.482, "b": 7.763, "c": 8.202}, "sites": [["K", "8e", 0.217, 0, 0], ["Cr", "4c", 0, 0.2928, 0.25], ["O", "4c", 0, 0.4945, 0.25], ["F", "4c", 0, 0.0427, 0.25], ["F", "8f", 0, 0.2665, 0.0269], ["F", "8g", 0.2161, 0.265, 0.25]], "relaxed_in": "r²SCAN+U (U = 1 eV on Cr)", "starting_structure": "a calculated one from the Materials Project"}, "ground_state": {"method": "r²SCAN+U", "program": "dft", "energy_above_hull_meV_per_atom": 52, "magnetic_order": "antiferromagnetic", "kind_of_order_is_decided_in_this_method": false}, "notes_on_the_results": {"notes": ["They are fitted to E = −Σ J e·e over pairs of unit vectors, so a positive J favours parallel spins. There are 6 couplings, out to 8.2 Å, which take in those of longer bonds. Of the couplings, 2 are too small to tell from none, and taken as none. The fit misses the energies by 0.00 meV per spin, where those energies span 0.19 meV per spin.", "All of one atom's couplings add up to: Cr +0.22 meV. In such a sum each counts as positive where it favours this order. In the model, parallel spins lie 0.19 meV per spin above this order, with the structure held.", "In the model this order is stable against every small turn, so no spiral, canting or other order lies lower.", "The remaining notes are on the crystal's structure and ground state.", "The crystal's relaxation began in space group C2/c with 18 atoms in the primitive cell, and ended within 0.03 Å of the higher symmetry of space group Cmcm.", "The magnetic order is undecided, since the lowest states are too close to rank with confidence.", "The gap depends on the order: in r²SCAN+U and on the same k-points, another state, with a net moment of 1.0 μB per formula unit, has a gap that is 0.18 eV narrower."]}, "run_times": {"this_property": ["r²SCAN+U single point, 5 runs (spin-polarised): from 34 s to 92 s (both of those: 36 atoms, 16 k-points) on 4 vCPUs (AMD EPYC), summing to 5.0 min.", "r²SCAN+U single point, 10 runs (36 atoms, spin-polarised): from 10 s (3×3×3 k-mesh) to 19 s (16 k-points) on 16 vCPUs (AMD EPYC), summing to 2.3 min.", "UppASD, classical Heisenberg Monte Carlo temperature scan with the model's ground state and spin waves (2 spins and 12 couplings per cell, supercells of some thousands of spins): 14 s on 16 vCPUs (Intel Xeon).", "Together these used 61 vCPU-minutes."]}}